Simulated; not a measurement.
{"reaction": "GeMe(OH)3 → GeMe(OH)2 + OH", "what": "Loss of OH from trihydroxy(methyl)germane as a radical, in the gas", "ligands": {"Me": "methyl", "OH": "hydroxo"}, "about": "Each species is calculated as one uncharged molecule in vacuum, in its lowest form found, whatever its form in a real solid, liquid or vapour. Molecules are chosen to fill series, and some have never been made.", "series": ["Loss of OH from MMe(OH)3 as a radical, in the gas", "Loss of X from GeMeX3 as a radical, in the gas", "Loss of OH from Ge(OH)3Z as a radical, in the gas", "Loss of OH from Ge(OH)ₙMe₄₋ₙ as a radical, in the gas"], "method": {"program": "The DFT code, in Gaussian basis sets, with all electrons and scalar relativity (X2C).", "structures": "Shapes, conformers and spins were searched with the learned potential OrbMol-v2. The lowest few of each spin were then relaxed in PBE0-D3(BJ), which also gave the harmonic vibrations. That used x2c-TZVPPall on C and H, and the energies' basis on other atoms.", "energies": "Single points on those structures, each with a search for lower electronic states, in x2c-TZVPPall (quadruple zeta from K on) with added diffuse functions, and with no counterpoise correction. Open shells are unrestricted, and so is a singlet where that lowers it. Each species has the spin that is lowest in ωB97M-V, which is the main method. ωB97M(2) is a double hybrid.", "CCSD(T)": "On restricted Hartree–Fock orbitals, in x2c-TZVPPall, plus MP2's change on going to x2c-QZVPPall with added diffuse functions. Hf to Hg instead have cc-pwCVTZ-PP and cc-pwCVQZ-PP, with core potentials. The valence is correlated, with any shells just under it, and the rest is frozen. It isn't extrapolated to a complete basis.", "thermal_terms": "An ideal gas at 1 bar, of rigid rotors with PBE0-D3(BJ)'s unscaled harmonic vibrations. The entropy of modes under about 100 cm⁻¹ is damped by Grimme's formula. Only one conformer counts, so entropies and free energies of floppy molecules are rough. All the methods share these terms, and the spin–orbit shift.", "charges_and_bond_orders": "Intrinsic charges and spin populations come from the DFT code's own form of intrinsic atomic orbitals, and bond orders are Wiberg–Mayer indices in similar orbitals.", "spin_orbit_coupling": "Only degenerate radicals' first-order lowering is counted, from their PBE0 orbitals, or for a free atom from the DFT code's built-in PBE atom."}, "check_against_measurements": "This reaction counts as unchecked, as the check had too few cases like it. On 36 measured main-group bond enthalpies (nearly all to H, halogens or alkyls, and none of them to Ga or In), ωB97M-V is off by a mean of 10 kJ/mol (3.1%), and passes the marks that were set beforehand.", "check_of_the_search": "Of 139 random reactions that were searched again, with 2.5 times the effort and other random starts, 0 of 263 species and 2 of 32 saddles came out over 4 kJ/mol lower. The largest fall in a barrier was 41 kJ/mol (13%). The reaction enthalpies moved by a mean of 0.1 kJ/mol (0.04%). That leaves out 1 whose repeat hadn't ended.", "products_less_reactants": {"enthalpy_at_298_K_kJ_per_mol": {"ωB97M-V": 442.2, "PBE0-D3(BJ)": 430.3, "r²SCAN-D4": 426.2, "ωB97M(2)": 452.3, "CCSD(T)": 453.5}, "agreement": "The 5 values agree on its sign. They span 27 kJ/mol, or 6% of ωB97M-V's.", "its_parts_kJ_per_mol": {"ωB97M-V electronic energy": 454.9, "spin–orbit shift": -0.8, "PBE0-D3(BJ) zero-point energy": -16.7, "heating to 298 K": 4.8}, "PBE0-D3(BJ)_entropy_at_298_K_J_per_mol_K": 166, "ωB97M-V_Gibbs_energy_at_1_bar_kJ_per_mol": {"298 K": 393, "500 K": 359, "700 K": 325}, "D3(BJ)_dispersion's_part_of_PBE0's_value_kJ_per_mol": 3.7}, "the_broken_bond_in_PBE0-D3(BJ)": {"ligand": "OH", "distances_Å": {"Ge–O": 1.769}, "bond_order": 0.78, "relaxed_force_constant_N_per_m": 374, "ligand's_intrinsic_charge_e": -0.45, "ligand's_Bader_charge_e": -0.65, "electronic_energy_to_part_the_unrelaxed_fragments_kJ_per_mol": 452, "their_relaxation_afterwards_kJ_per_mol": {"the rest": -9, "the ligand": 0}}, "ceilings_on_the_rate": {"method": "A rough ceiling, as no path was searched: the equilibrium constant, times the rate at which the two products would rejoin if every collision of hard spheres 5 Å across did so, and at most kT/h. A barrier to rejoining, a change of spin or the need to line up makes the real rate lower, perhaps by powers of ten. It's the forward rate alone, in the high-pressure limit, so a small molecule at a reactor's pressure can be far slower, and a surface far faster. The rates aren't checked against measurements, and an error of 10 kJ/mol changes one 8-fold at 300 °C. The methods share their entropies, whose error can be tenfold too, and isn't in the spread.", "200 °C": {"log10_of_the_rate_per_s": {"ωB97M-V": -30.1, "PBE0-D3(BJ)": -28.8, "r²SCAN-D4": -28.3, "ωB97M(2)": -31.2, "CCSD(T)": -31.3}, "spread_across_methods_in_powers_of_ten": 3.0, "in_ωB97M-V": {"set_by": "the products' parting", "ΔH_kJ_per_mol": 442, "log10_of_the_prefactor_of_exp(−ΔH/RT)_per_s": 18.7}}, "300 °C": {"log10_of_the_rate_per_s": {"ωB97M-V": -21.6, "PBE0-D3(BJ)": -20.5, "r²SCAN-D4": -20.1, "ωB97M(2)": -22.5, "CCSD(T)": -22.6}, "spread_across_methods_in_powers_of_ten": 2.5, "in_ωB97M-V": {"set_by": "the products' parting", "ΔH_kJ_per_mol": 442, "log10_of_the_prefactor_of_exp(−ΔH/RT)_per_s": 18.7}}, "400 °C": {"log10_of_the_rate_per_s": {"ωB97M-V": -15.6, "PBE0-D3(BJ)": -14.7, "r²SCAN-D4": -14.4, "ωB97M(2)": -16.4, "CCSD(T)": -16.5}, "spread_across_methods_in_powers_of_ten": 2.1, "in_ωB97M-V": {"set_by": "the products' parting", "ΔH_kJ_per_mol": 441, "log10_of_the_prefactor_of_exp(−ΔH/RT)_per_s": 18.6}}}, "species": [{"species": "GeMe(OH)3", "name": "trihydroxy(methyl)germane", "formula": "CH6GeO3", "spin": "singlet", "starts_relaxed": {"by the learned potential": 32, "by DFT, until clearly higher": 1}, "in_PBE0-D3(BJ)": {"bonds_to_the_centre": [{"ligand": "Me", "count": 1, "distances_Å": {"Ge–C": 1.913}, "bond_order": 0.88, "relaxed_force_constant_N_per_m": 288, "ligand's_intrinsic_charge_e": -0.22}, {"ligand": "OH", "count": 3, "distances_Å": {"Ge–O": 1.769}, "bond_order": 0.78, "relaxed_force_constant_N_per_m": 374, "ligand's_intrinsic_charge_e": -0.45}], "angles_degrees": {"C–Ge–O": [111, 112], "O–Ge–O": [107]}, "centre's_charge_e": {"intrinsic": 1.55, "Bader": 2.26}, "dipole_moment_D": 0.28, "highest_filled_level_eV": -8.58, "orbital_gap_eV": 7.98, "zero_point_energy_kJ_per_mol": 204.9, "entropy_at_298_K_J_per_mol_K": 371, "strongest_harmonic_infrared_bands_[cm⁻¹,km/mol]": [[256, 108], [317, 96], [710, 333], [920, 329], [3904, 218]], "atoms_Å": "Ge 0.000 0.000 0.000; C 0.135 -0.727 -1.764; H -0.783 -1.259 -2.009; H 0.287 0.081 -2.478; H 0.978 -1.415 -1.810; O 1.562 0.602 0.573; H 1.487 1.500 0.902; O -1.143 1.349 0.059; H -1.778 1.233 0.768; O -0.555 -1.215 1.161; H 0.026 -1.256 1.923"}}, {"species": "GeMe(OH)2", "name": "dihydroxo(methyl)germanium", "formula": "CH5GeO2", "spin": "doublet", "⟨S²⟩_in_ωB97M-V": 0.753, "starts_relaxed": {"by the learned potential": 32, "by DFT, until clearly higher": 2}, "in_PBE0-D3(BJ)": {"bonds_to_the_centre": [{"ligand": "Me", "count": 1, "distances_Å": {"Ge–C": 1.963}, "bond_order": 0.91, "relaxed_force_constant_N_per_m": 211, "ligand's_intrinsic_charge_e": -0.2}, {"ligand": "OH", "count": 1, "distances_Å": {"Ge–O": 1.776}, "bond_order": 0.87, "relaxed_force_constant_N_per_m": 373, "ligand's_intrinsic_charge_e": -0.42}, {"ligand": "OH", "count": 1, "distances_Å": {"Ge–O": 1.794}, "bond_order": 0.84, "relaxed_force_constant_N_per_m": 341, "ligand's_intrinsic_charge_e": -0.43}], "angles_degrees": {"C–Ge–O": [104, 111], "O–Ge–O": [102]}, "centre's_charge_e": {"intrinsic": 1.06, "Bader": 1.54}, "centre's_intrinsic_spin_population": 0.65, "dipole_moment_D": 1.91, "highest_filled_level_eV": -5.95, "orbital_gap_eV": 3.24, "zero_point_energy_kJ_per_mol": 165.6, "entropy_at_298_K_J_per_mol_K": 353, "strongest_harmonic_infrared_bands_[cm⁻¹,km/mol]": [[312, 90], [661, 106], [692, 104], [868, 98], [909, 104]], "atoms_Å": "Ge 0.000 0.000 0.000; C 0.906 -0.588 1.639; H 1.475 0.268 2.006; H 0.159 -0.885 2.373; H 1.571 -1.421 1.423; O -1.050 1.331 0.530; H -1.226 1.951 -0.181; O 1.142 0.832 -1.106; H 1.563 0.242 -1.732"}}, {"species": "OH", "name": "hydroxyl radical", "formula": "HO", "smiles": "[OH]", "spin": "doublet", "⟨S²⟩_in_ωB97M-V": 0.753}], "run_times": ["search over shapes, conformers and spins, with the learned potential OrbMol-v2, 3 runs (2 to 11 atoms): 14 to 86 s each on 4 vCPUs (AMD EPYC, Intel Xeon).", "PBE0-D3(BJ) relaxations and vibrations, in the DFT code, 3 runs (2 to 11 atoms): 5 to 155 s each on 4 vCPUs (AMD EPYC).", "single points in four functionals, with PBE0's charges and bond orders, in the DFT code, 3 runs (2 to 11 atoms): 8 to 152 s each on 4 vCPUs (AMD EPYC).", "CCSD(T) in a triple-zeta basis, and MP2 in a quadruple-zeta one, in the DFT code (11 atoms): 46 s on 16 vCPUs (AMD EPYC).", "CCSD(T) in a triple-zeta basis, and MP2 in a quadruple-zeta one, in the DFT code (9 atoms): 130 s on 8 vCPUs (AMD EPYC).", "CCSD(T) in a triple-zeta basis, and MP2 in a quadruple-zeta one, in the DFT code (2 atoms): 3 s on 4 vCPUs (AMD EPYC).", "PBE0-D3(BJ) single points of the two unrelaxed fragments, in the DFT code (9 atoms): 12 s on 4 vCPUs (AMD EPYC)."]}